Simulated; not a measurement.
{"formula": "Cu2Sn3", "space_group": "P6_3/mmc", "property": "Bader charges", "method": {"name": "r²SCAN, with Bader's analysis of the density", "program": "our DFT code", "known_error": "In our tests on over 100 crystals, our DFT code's and VASP's mean charges of an element differed by 0.01 e in the median, and by about 0.3 e at most, in perchlorates, where our DFT code's match a calculation with all the electrons."}, "notes": ["Sites are numbered by element in the order of the structure's list, and are given only where an element's atoms differ by 0.05 e or more.", "A Bader charge is not an oxidation state: in a salt it's usually smaller, and in an alloy it also counts how the atoms share the space.", "Our own script averages the atoms' charges, and gives any maximum of the density on a bond between two like atoms of a non-metal or metalloid to those atoms.", "Electrons between the atoms, as in an electride, count as an atom's unless the density has a maximum there.", "The values leave out spin–orbit coupling.", "The remaining notes are on the crystal's structure and ground state.", "r²SCAN puts grey tin, the reference for Sn, about 0.1 eV per atom too far below white tin, the metal (against the real difference in Mehl et al., arXiv:2010.07168). So a metal's formation energy can be about 0.1 eV too high for each Sn atom, as our fit to measured intermetallics also finds, with a wide scatter. That changes its energy above the hull only where elemental Sn is a competing phase."], "structure": {"cell": {"a": 4.34, "c": 12.655}, "sites": [["Cu", "4f", "1/3", "2/3", 0.1506], ["Sn", "2b", 0, 0, 0.25], ["Sn", "4f", "1/3", "2/3", 0.5709]], "relaxed_in": "r²SCAN", "starting_structure": "a calculated one from the Alexandria database"}, "values": {"mean_charges_e": {"Cu": -0.27, "Sn": 0.18}, "charges_of_unlike_sites_e": {"Sn1": 0.26, "Sn2": 0.14}, "mean_basin_volumes_Å3": {"Cu": 15.3, "Sn": 24.2}}, "ground_state": {"method": "r²SCAN", "program": "our DFT code", "energy_above_hull_meV_per_atom": 72, "magnetic_order": "none"}, "run_times": {"this_property": ["Our DFT code, r²SCAN single point with Bader charges (10 atoms, 576 k-points): 38 s on 4 vCPUs (Intel Xeon)."]}}